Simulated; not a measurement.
{"material": "amorphous Ge₂₉Sb₂₈S₄₃", "family": "infrared chalcogenide glasses", "design": {"base": "S", "second": "Ge", "second_percent": 29, "third": "Sb", "third_percent": 28, "fourth": null, "fourth_percent": 0}, "nominal_atomic_percent": {"Ge": 29.0, "S": 43.0, "Sb": 28.0}, "method": "One cell of this glass, which learned potentials quenched from the melt and DFT then relaxed. One cell's values scatter about the glass's. The melts were cooled under a load, which was chosen to bring six trial glasses near their measured densities. So fast a quench leaves more disorder than a real glass has, and the composition may really crystallise or unmix. VASP then calculated the cells in r²SCAN+rVV10 at one k-point, without spin. A cell counts as relaxed if no force is over 0.15 eV/Å. A learned potential proposes how the ions follow a strain or a field, and directions in which it slides are pinned. That can leave one cell's modulus a fifth too high. The moduli are Voigt's averages, an upper bound. Neighbours are counted within 0.4 Å of the sum of their covalent radii but not across four-membered rings, and their means are over the atoms. The mean bond length averages each kind of bond's median. The formation energy is from the elements' crystals and molecules, whose runs had their own cutoff and k-meshes, with no correction. The electrons' responses are plain r²SCAN's. The spectrum is of independent electrons on a finer mesh, with the empty bands raised by HSE06's shift. Tauc's line is fitted where α is 100,000 to 400,000 per cm. The index is at 1550 nm, from that spectrum alone. The index leaves out the defects' absorption, below the Tauc gap or under 0.25 eV in r²SCAN. A nearly gapless cell's index can be a fifth from the others'.", "check_against_measurements": {"summary": "Against measurements on chalcogenide films and glasses, this method's mean error, and its root-mean-square error in a change, were: density 3% low and 4% (32 cases, and 1 with no value); Young's modulus 14% low and 20% (32 cases); index 7% high and 11% (18 cases); dielectric constant κ 4% high and 24% (8 cases, and 2 with no value); Tauc gap 22% low and 29% (27 cases). Over amorphous materials of all sorts, they were 1% high and 2% for 50 bond lengths, and 1% high and 13% for 53 coordination numbers. Between like materials the Tauc gap did no better than predicting no change. There were too few cases to judge dielectric constant κ. No formation energy or thermal conductivity was compared.", "properties": {"density": {"bar": "met", "least_change_taken_as_resolved": "10%"}, "Young's modulus": {"bar": "missed, with an error in a change of 20%, against a bar of 13% and 44% for predicting no change", "least_change_taken_as_resolved": "22%"}, "refractive index": {"bar": "missed, with an error in a change of 11%, against a bar of 3.5% and 22% for predicting no change", "least_change_taken_as_resolved": "13%"}, "mean bond length": {"bar": "missed, with an error in a change of 2.7% among films, against a bar of 2% and 22% for predicting no change", "least_change_taken_as_resolved": "4%"}, "mean coordination number": {"bar": "missed, with an error in a change of 13% (15% among films), against a bar of 10% and 69% for predicting no change", "least_change_taken_as_resolved": "17%"}}, "failed": {"Tauc gap, between like materials": "an error in a change of 29%, against a bar of 9% and 24% for predicting no change"}}, "atoms_in_the_cell": {"Ge": 29, "S": 43, "Sb": 28}, "density_g_per_cm3": 4.254, "youngs_modulus_gpa": 29.416, "mean_coordination": 2.94, "mean_bond_length_angstrom": 2.48, "formation_energy_ev_per_atom": -0.113, "bulk_modulus_gpa": 21.853, "shear_modulus_gpa": 11.53, "failures": [], "structure_from_the_learned_potential": {"cubic_cell_side_angstrom": 13.915, "positions_angstrom": {"Ge": [[5.415, 9.789, 10.667], [1.301, 3.469, 7.522], [2.636, 4.761, 12.73], [8.115, 0.264, 6.643], [3.476, 5.723, 5.156], [10.706, 9.89, 11.384], [9.062, 8.299, 10.285], [0.376, 6.522, 0.716], [13.413, 10.563, 13.195], [6.763, 12.595, 12.387], [3.548, 7.895, 7.865], [10.643, 11.915, 5.531], [5.611, 3.88, 10.772], [7.442, 12.727, 4.691], [10.9, 8.709, 7.232], [5.073, 12.538, 7.74], [2.883, 10.529, 12.942], [13.809, 12.025, 3.944], [5.681, 5.434, 1.387], [6.73, 13.201, 2.362], [0.205, 6.909, 8.205], [8.434, 5.908, 10.824], [8.953, 13.127, 11.414], [13.726, 1.108, 5.592], [6.343, 4.677, 3.718], [1.302, 4.311, 5.193], [9.743, 12.919, 13.721], [9.896, 10.375, 13.731], [13.098, 13.036, 12.655]], "S": [[6.82, 5.339, 9.372], [1.837, 11.619, 11.297], [13.626, 1.833, 7.675], [11.884, 10.062, 0.996], [12.474, 13.309, 10.537], [5.478, 11.801, 5.369], [11.623, 4.644, 6.667], [0.754, 0.735, 12.904], [13.53, 4.296, 0.757], [3.417, 9.003, 5.905], [0.464, 4.89, 9.115], [7.286, 12.9, 8.275], [8.756, 10.912, 4.963], [4.001, 8.8, 12.08], [0.614, 9.919, 3.788], [12.083, 7.672, 8.837], [10.394, 13.842, 6.603], [0.355, 7.11, 5.998], [0.366, 12.854, 5.965], [1.022, 13.02, 2.316], [11.761, 13.758, 0.365], [2.142, 0.486, 9.43], [4.993, 0.664, 2.872], [1.713, 8.35, 9.108], [9.608, 4.9, 3.819], [3.794, 5.737, 7.52], [3.946, 5.469, 11.079], [1.743, 1.973, 4.607], [11.976, 10.623, 6.809], [8.584, 8.106, 2.667], [1.272, 9.612, 0.274], [4.686, 0.849, 6.66], [3.844, 11.906, 0.496], [4.506, 3.732, 4.573], [10.643, 7.782, 5.255], [8.866, 8.952, 8.096], [11.632, 12.295, 3.556], [5.41, 8.944, 8.62], [5.178, 12.038, 10.841], [7.536, 9.645, 11.345], [0.943, 6.428, 12.39], [6.585, 6.479, 5.12], [12.856, 9.221, 11.539]], "Sb": [[10.465, 2.862, 8.157], [1.047, 9.537, 6.184], [8.194, 8.256, 0.274], [6.351, 1.253, 13.037], [8.235, 2.896, 4.211], [6.171, 11.124, 0.67], [4.767, 7.93, 1.491], [3.704, 13.504, 4.649], [6.446, 8.55, 3.794], [12.0, 7.592, 1.689], [10.522, 6.697, 13.344], [7.721, 2.896, 7.138], [10.813, 4.822, 10.285], [12.673, 4.525, 4.292], [3.324, 4.175, 1.384], [0.153, 3.917, 12.237], [10.559, 11.955, 9.703], [9.405, 5.817, 6.067], [12.009, 1.775, 3.671], [3.578, 2.247, 8.556], [9.572, 4.189, 0.467], [8.284, 1.715, 10.918], [10.658, 2.677, 12.183], [2.844, 13.832, 11.712], [7.134, 4.822, 13.083], [8.388, 0.909, 1.124], [2.363, 6.612, 2.557], [0.663, 1.559, 2.25]]}}, "structure_relaxed_by_dft": {"cubic_cell_side_angstrom": 13.91, "positions_angstrom": {"Ge": [[5.471, 9.832, 10.62], [1.244, 3.448, 7.591], [2.382, 4.566, 12.57], [8.1, 0.22, 6.656], [3.507, 5.733, 5.178], [10.741, 9.995, 11.437], [9.199, 8.38, 10.173], [0.225, 6.178, 0.533], [13.452, 10.552, 13.274], [6.84, 12.685, 12.49], [3.504, 7.978, 7.848], [10.659, 11.911, 5.394], [5.734, 4.028, 10.937], [7.352, 12.723, 4.732], [10.943, 8.743, 7.165], [5.021, 12.504, 7.691], [2.946, 10.487, 12.983], [0.031, 12.076, 3.882], [5.507, 5.187, 1.478], [6.689, 13.303, 2.441], [0.202, 6.904, 8.203], [8.532, 6.015, 10.8], [9.071, 13.252, 11.579], [13.785, 1.102, 5.563], [6.198, 4.607, 3.818], [1.413, 4.287, 5.304], [9.878, 12.919, 13.881], [9.869, 10.337, 13.836], [13.151, 13.056, 12.782]], "S": [[6.775, 5.497, 9.459], [1.907, 11.64, 11.366], [13.623, 1.77, 7.701], [11.948, 9.968, 1.033], [12.605, 13.422, 10.648], [5.376, 11.787, 5.338], [11.574, 4.426, 6.738], [0.965, 0.726, 13.113], [13.225, 3.93, 0.248], [3.362, 9.013, 5.858], [0.441, 4.891, 9.157], [7.276, 12.821, 8.269], [8.764, 10.935, 4.748], [4.145, 8.809, 12.093], [0.598, 9.893, 3.776], [12.074, 7.699, 8.828], [10.371, 13.837, 6.501], [0.306, 7.078, 6.001], [0.374, 12.847, 5.984], [1.291, 13.154, 2.494], [11.87, 0.003, 0.472], [2.182, 0.663, 9.592], [4.892, 0.727, 2.82], [1.683, 8.381, 9.127], [9.599, 4.893, 3.881], [3.793, 5.829, 7.534], [3.735, 5.221, 10.929], [1.817, 1.98, 4.667], [11.984, 10.676, 6.751], [8.381, 7.807, 2.459], [1.343, 9.571, 0.314], [4.57, 0.814, 6.715], [3.908, 11.935, 0.489], [4.544, 3.655, 4.948], [10.739, 7.699, 5.243], [8.951, 9.174, 8.039], [11.73, 12.348, 3.48], [5.371, 9.084, 8.545], [5.276, 12.117, 10.886], [7.601, 9.72, 11.233], [1.015, 6.386, 12.368], [6.49, 6.48, 5.103], [12.93, 9.373, 11.468]], "Sb": [[10.436, 2.818, 8.205], [0.969, 9.517, 6.152], [7.861, 8.075, 0.079], [6.373, 1.399, 13.131], [8.198, 2.924, 4.237], [6.241, 11.176, 0.764], [4.56, 7.665, 1.498], [3.439, 13.566, 4.545], [6.347, 8.467, 3.693], [11.895, 7.419, 1.61], [10.41, 6.871, 13.157], [7.659, 2.859, 7.137], [10.843, 4.802, 10.227], [13.173, 4.478, 3.769], [3.171, 3.918, 1.236], [0.227, 2.921, 12.009], [10.637, 12.133, 9.795], [9.559, 5.726, 6.175], [11.945, 1.871, 3.798], [3.665, 2.328, 8.538], [9.549, 4.373, 0.443], [8.169, 1.751, 10.945], [10.545, 2.756, 12.201], [3.122, 13.764, 11.714], [7.072, 5.217, 13.221], [8.434, 0.972, 1.206], [2.134, 6.308, 2.476], [0.45, 2.304, 2.239]]}}, "run_times": ["melt and quench on a learned NEP in LAMMPS, and an anneal on PET-MAD-S 1.6, 6 runs (100 atoms): 987 to 1,430 s each on 4 vCPUs (AMD EPYC).", "r²SCAN+rVV10 relaxation in VASP, 6 runs (100 atoms): 341 to 1,023 s each on 16 vCPUs (AMD EPYC, Intel Xeon).", "r²SCAN response to a field in VASP, with no result: 81 s on 16 vCPUs (Intel Xeon).", "r²SCAN+rVV10 elastic constants in VASP, 6 runs (100 atoms): 966 to 1,294 s each on 16 vCPUs (AMD EPYC, Intel Xeon).", "HSE06 levels in VASP, 4 runs (100 atoms): 162 to 192 s each on 16 vCPUs (AMD EPYC).", "r²SCAN optical spectrum in VASP, 4 runs (100 atoms): 422 to 1,132 s each on 16 vCPUs (AMD EPYC, Intel Xeon).", "r²SCAN response to a field in VASP, 3 runs (100 atoms): 2,100 to 3,566 s each on 16 vCPUs (AMD EPYC).", "r²SCAN+rVV10 force constants in VASP, 3 runs (100 atoms): 623 to 1,648 s each on 16 vCPUs (AMD EPYC)."]}